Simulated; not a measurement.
{"formula": "C15H14Cl2CuN6O2", "space_group": "P-1", "property": "magnetic ground state among collinear orders", "method": {"name": "r²SCAN+rVV10", "program": "dft", "known_error": "On insulators without a U in our tests, it told rightly whether a magnet has a net moment or is an antiferromagnet in 124 of 135, missed measured ordered moments by 0.4 μB on average, and gave an order to 9 of 22 that really have none. Its competing phases and elements may have used any of our builds. Put on one zero, their energies agreed within 0.13 meV per atom in nine of ten, but about one magnetic run in fifty ended in another state."}, "notes": ["The moments are spins alone, and a site's is that within a sphere whose radius is about 0.4 of its atom's shortest bond.", "A label such as N2 counts that element's sites, in the structure's order.", "Without a U, the gap in r²SCAN+rVV10 of a compound with moments on an open d shell can be several times too narrow."], "caution": "Some of these results are doubtful; see the notes after them.", "values": {"magnetic_order": "ferromagnetic", "kind_of_order_is_decided_in_this_method": false, "net_moment_μB_per_formula_unit": 1.0, "magnetisation_T": 0.028, "site_moments_μB": {"Cu": 0.6, "N2": 0.05, "Cl1": 0.15, "Cl2": 0.11}, "list_of_orders": [{"order": "spins opposed in none of the Cu–Cu pairs at 3.37 Å, all at 8.29 Å, all at 8.62 Å and all at 8.97 Å", "energy_meV_per_magnetic_atom": 0.0}, {"order": "spins opposed in none of the Cu–Cu pairs at 3.37 Å, none at 8.29 Å, none at 8.62 Å and all at 8.97 Å", "energy_meV_per_magnetic_atom": 0.0}, {"order": "spins opposed in none of the Cu–Cu pairs at 3.37 Å, all at 8.29 Å, none at 8.62 Å and none at 8.97 Å", "energy_meV_per_magnetic_atom": 0.0}, {"order": "spins opposed in none of the Cu–Cu pairs at 3.37 Å, all at 8.29 Å, none at 8.62 Å and all at 8.97 Å", "energy_meV_per_magnetic_atom": 0.0}, {"order": "parallel spins", "energy_meV_per_magnetic_atom": 0}, {"order": "spins opposed in all of the Cu–Cu pairs at 3.37 Å, none at 8.29 Å, all at 8.62 Å and all at 8.97 Å", "energy_meV_per_magnetic_atom": 1.0}]}, "structure": {"cell": {"a": 9.342, "b": 9.38, "c": 11.768, "alpha": 95.6, "beta": 105.01, "gamma": 118.98}, "sites": [["Cu", "2i", 0.0001, 0.0875, 0.1322], ["C", "2i", 0.1187, 0.7465, 0.3512], ["C", "2i", 0.1893, 0.863, 0.4757], ["C", "2i", 0.2039, 0.7377, 0.9108], ["C", "2i", 0.2078, 0.6075, 0.8444], ["C", "2i", 0.2778, 0.8132, 0.5761], ["C", "2i", 0.3116, 0.4463, 0.5442], ["C", "2i", 0.313, 0.3059, 0.5682], ["C", "2i", 0.3335, 0.8391, 0.0245], ["C", "2i", 0.3393, 0.5733, 0.8834], ["C", "2i", 0.4032, 0.3827, 0.2882], ["C", "2i", 0.4055, 0.5267, 0.2639], ["C", "2i", 0.4515, 0.3194, 0.6628], ["C", "2i", 0.4561, 0.601, 0.6191], ["C", "2i", 0.4657, 0.8078, 0.063], ["C", "2i", 0.4696, 0.6787, 0.9937], ["O", "2i", 0.013, 0.4199, 0.6422], ["O", "2i", 0.4249, 0.8227, 0.5478], ["N", "2i", 0.0184, 0.3766, 0.2613], ["N", "2i", 0.0631, 0.7408, 0.8411], ["N", "2i", 0.0651, 0.5423, 0.7412], ["N", "2i", 0.2809, 0.2136, 0.237], ["N", "2i", 0.338, 0.126, 0.2901], ["N", "2i", 0.4947, 0.2354, 0.3746], ["H", "2i", 0.0553, 0.7859, 0.2809], ["H", "2i", 0.0844, 0.8675, 0.4972], ["H", "2i", 0.2188, 0.7332, 0.3287], ["H", "2i", 0.1911, 0.6837, 0.5778], ["H", "2i", 0.2043, 0.182, 0.5126], ["H", "2i", 0.2069, 0.4363, 0.4706], ["H", "2i", 0.2817, 0.9897, 0.4726], ["H", "2i", 0.3006, 0.5168, 0.1905], ["H", "2i", 0.3305, 0.9383, 0.0773], ["H", "2i", 0.3384, 0.4721, 0.8296], ["H", "2i", 0.3272, 0.8997, 0.6654], ["H", "2i", 0.4434, 0.2042, 0.6783], ["H", "2i", 0.4197, 0.3352, 0.9717], ["H", "2i", 0.4257, 0.1142, 0.8521], ["Cl", "2i", 0.046, 0.1687, 0.9577], ["Cl", "2i", 0.0929, 0.017, 0.7178]], "relaxed_in": "r²SCAN+rVV10", "starting_structure": "a measured one from the Crystallography Open Database"}, "ground_state": {"method": "r²SCAN+rVV10", "program": "dft", "energy_above_hull_meV_per_atom": 392}, "notes_on_the_results": {"notes": ["By their coarse meshes of k-points, the list's energies can be several meV off.", "Its volume ends 5% smaller than in the measured structure from which it began. The calculation leaves out thermal and zero-point expansion.", "The magnetic order is undecided, since the lowest states are too close to rank with confidence. One of them has opposed spins and no net moment, and the values are for another.", "This is the lowest state found from 17 collinear starts. The list's distances and energies, per Cu, are from rougher runs with fewer k-points, on the structure relaxed from parallel spins. The gap depends on the order: in r²SCAN+rVV10 and on the same k-points, another state, with opposed spins and no net moment, has a gap that is 0.15 eV wider. The list leaves out further states, from 0.0 up."]}}